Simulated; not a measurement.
{"series": "CH₃, at the dangling bond that H123 leaves in a stack of SiO₂ on Si(110), and in stacks of the same bonding, by the channel's share of Ge", "what_changes": "the channel's share of Ge", "about": "These values are gathered from the members' own records, and the series may have further members that aren't given here. A pair of members is compared in the methods that have both. The methods disagree on it if two put it in opposite orders, each by more than any stated margin, and it's otherwise too close to tell if one is within that margin. Signs are counted likewise. A percentage is null where the mean size is within the margin. Agreement between methods doesn't show that they're right.", "quantities": [{"quantity": "the binding energy against the free atoms or radicals, in eV, with the Fermi level at mid-gap in the material that each member names", "methods_and_checks": [{"for": ["0%: a dangling bond on Si, backed by two O and one Si, with Si"], "about": "Plane-wave PAW DFT, with waves that fade out about a cutoff of 510 eV and end at 561, the one k-point (¼, ¼, ¼) and 0.01 eV of Gaussian smearing. The meta-GGA r²SCAN and the screened hybrid HSE06 each relaxed all the atoms, at a fixed lattice. The learned potential PET-MAD proposed the forms. Each defect is in its lowest held charge, and a group such as OH is whole unless a note says otherwise. A layer's band edges are calculated apart, in the same functional on a k-mesh, and lined up by the potential at its inner atoms. They are the bulk material's, and lack a thin layer's confinement, though a monolayer's are those of the lone sheet. A crystal's have r²SCAN's shift from spin–orbit coupling, which nothing else has, and a glass's lie in the tails of its bands. Against 10 measured activation energies of H₂'s reaction with dangling bonds and of the H's loss, with zero-point terms, HSE06 was 0.35 eV off on average (16% of their size). That missed our marks, but beat predicting no change between like cases. The others' mean misses were: HISS 0.36 eV (17%), r²SCAN 0.39 eV (18%). At the Si and Ge of a channel, its barriers counted from H₂ in the gas were on average 0.33 eV too low (21%), and its energies to free an H atom 0.48 eV too high (18%). Some of the measured barriers count from H₂ dissolved in the oxide, which could move that first error by 0.1 eV (6%) either way. Those are all in Si, SiGe, SiC or SiO₂, and no other material's, passivant's or step's energy was checked. r²SCAN's anharmonic X–H stretches were on average 2.6% from 12 measured ones, some of them on free surfaces. That failed our check, as it did no better between like cases than predicting no change. Against 10 measured levels of dangling bonds at Si and SiC under SiO₂, HSE06 was 0.58 eV off on average (28% of the gap). That failed our check, as it did no better between like cases than predicting no change. On Si its +1/0 levels were on average 0.31 eV too low (28%), and its 0/−1 levels 0.13 eV too high (12%). On SiC those of a C adatom over a second-layer C, which may not be the measured centre, were 2.01 eV too high (62%). Against 46 measured levels of main-group defects in bulk crystals, placed in the middle of such stacks' channels, HSE06 gave a value for 43, and was 0.13 eV off on average (7% of the gap). That missed our marks, but beat predicting no change between like cases. Against 24 measured levels of transition metals placed likewise, HSE06 was 0.18 eV off on average (13% of the gap). That passed our check. Against 9 measured levels in insulators, which are less surely assigned, HSE06 gave a value for 7, and was 0.54 eV off on average (8% of the insulator's calculated gap), mostly too low. That missed our marks, but beat predicting no change between like cases. Against 36 measured valence offsets at insulators, HSE06 was 0.73 eV off on average (36% of their size), mostly too low. That missed our marks, but beat predicting no change between like cases. HSE06's isotropic hyperfine couplings were a median of 22% from 9 measured ones. That missed our marks, but beat predicting no change between like cases. For SiO₂ on Si(110), the HSE06 barrier for holes from Si into amorphous SiO₂, as a mean over its interfaces, is 0.91 eV (20%) under the median of 4 laboratories' measurements. For SiO₂ on Si(110), the HSE06 barrier for electrons from the valence edge of Si into amorphous SiO₂, as a mean over its interfaces, is 0.33 eV (8%) under the median of 2 laboratories' measurements."}, {"for": ["25%: a dangling bond on Si, backed by two O and one Si, with Si₀.₇₅Ge₀.₂₅"], "about": "Plane-wave PAW DFT, with waves that fade out about a cutoff of 510 eV and end at 561, the one k-point (¼, ¼, ¼) and 0.01 eV of Gaussian smearing. The meta-GGA r²SCAN and the screened hybrid HSE06 each relaxed all the atoms, at a fixed lattice. The learned potential PET-MAD proposed the forms. Each defect is in its lowest held charge, and a group such as OH is whole unless a note says otherwise. A layer's band edges are calculated apart, in the same functional on a k-mesh, and lined up by the potential at its inner atoms. They are the bulk material's, and lack a thin layer's confinement, though a monolayer's are those of the lone sheet. A crystal's have r²SCAN's shift from spin–orbit coupling, which nothing else has, and a glass's lie in the tails of its bands. Against 10 measured activation energies of H₂'s reaction with dangling bonds and of the H's loss, with zero-point terms, HSE06 was 0.35 eV off on average (16% of their size). That missed our marks, but beat predicting no change between like cases. The others' mean misses were: HISS 0.36 eV (17%), r²SCAN 0.39 eV (18%). At the Si and Ge of a channel, its barriers counted from H₂ in the gas were on average 0.33 eV too low (21%), and its energies to free an H atom 0.48 eV too high (18%). Some of the measured barriers count from H₂ dissolved in the oxide, which could move that first error by 0.1 eV (6%) either way. Those are all in Si, SiGe, SiC or SiO₂, and no other material's, passivant's or step's energy was checked. r²SCAN's anharmonic X–H stretches were on average 2.6% from 12 measured ones, some of them on free surfaces. That failed our check, as it did no better between like cases than predicting no change. Against 10 measured levels of dangling bonds at Si and SiC under SiO₂, HSE06 was 0.58 eV off on average (28% of the gap). That failed our check, as it did no better between like cases than predicting no change. On Si its +1/0 levels were on average 0.31 eV too low (28%), and its 0/−1 levels 0.13 eV too high (12%). On SiC those of a C adatom over a second-layer C, which may not be the measured centre, were 2.01 eV too high (62%). Against 46 measured levels of main-group defects in bulk crystals, placed in the middle of such stacks' channels, HSE06 gave a value for 43, and was 0.13 eV off on average (7% of the gap). That missed our marks, but beat predicting no change between like cases. Against 24 measured levels of transition metals placed likewise, HSE06 was 0.18 eV off on average (13% of the gap). That passed our check. Against 9 measured levels in insulators, which are less surely assigned, HSE06 gave a value for 7, and was 0.54 eV off on average (8% of the insulator's calculated gap), mostly too low. That missed our marks, but beat predicting no change between like cases. Against 36 measured valence offsets at insulators, HSE06 was 0.73 eV off on average (36% of their size), mostly too low. That missed our marks, but beat predicting no change between like cases. HSE06's isotropic hyperfine couplings were a median of 22% from 9 measured ones. That missed our marks, but beat predicting no change between like cases."}], "members": [{"member": "0%: a dangling bond on Si, backed by two O and one Si, with Si", "note": "At mid-gap HSE06 has the charge +1 when bare, and 0 with the passivant. The stack was built round an H atom at this site, so a larger passivant may have less room than one that was there as the insulator grew.", "HSE06": 3.13, "HISS": 3.2, "r²SCAN": 3.2}, {"member": "25%: a dangling bond on Si, backed by two O and one Si, with Si₀.₇₅Ge₀.₂₅", "note": "The stack was built round an H atom at this site, so a larger passivant may have less room than one that was there as the insulator grew.", "HSE06": 3.17, "HISS": 3.26, "r²SCAN": 3.19}], "agreement": {"margin": 0.05, "all methods": {"on_each_member's_sign": {"agree": 2, "disagree": 0}, "on_each_pair's_order": {"agree": 0, "disagree": 0, "too_close_to_tell": 1}}, "HISS against HSE06": {"on_each_member's_sign": {"agree": 2, "disagree": 0}, "on_each_pair's_order": {"agree": 0, "disagree": 0, "too_close_to_tell": 1}, "mean_difference": 0.08, "mean_absolute_difference_as_percent_of_the_mean_size": 2.5, "mean_absolute_difference_in_changes_between_members_as_percent_of_their_mean_size": null}, "r²SCAN against HSE06": {"on_each_member's_sign": {"agree": 2, "disagree": 0}, "on_each_pair's_order": {"agree": 0, "disagree": 0, "too_close_to_tell": 1}, "mean_difference": 0.045, "mean_absolute_difference_as_percent_of_the_mean_size": 1.4, "mean_absolute_difference_in_changes_between_members_as_percent_of_their_mean_size": null}}}, {"quantity": "the energy that passivation takes up, in eV, with atoms exchanged with their elements and the Fermi level at mid-gap in the material that each member names", "methods_and_checks": [{"for": ["0%: a dangling bond on Si, backed by two O and one Si, with Si"], "about": "Plane-wave PAW DFT, with waves that fade out about a cutoff of 510 eV and end at 561, the one k-point (¼, ¼, ¼) and 0.01 eV of Gaussian smearing. The meta-GGA r²SCAN and the screened hybrid HSE06 each relaxed all the atoms, at a fixed lattice. The learned potential PET-MAD proposed the forms. Each defect is in its lowest held charge, and a group such as OH is whole unless a note says otherwise. A layer's band edges are calculated apart, in the same functional on a k-mesh, and lined up by the potential at its inner atoms. They are the bulk material's, and lack a thin layer's confinement, though a monolayer's are those of the lone sheet. A crystal's have r²SCAN's shift from spin–orbit coupling, which nothing else has, and a glass's lie in the tails of its bands. Against 10 measured activation energies of H₂'s reaction with dangling bonds and of the H's loss, with zero-point terms, HSE06 was 0.35 eV off on average (16% of their size). That missed our marks, but beat predicting no change between like cases. The others' mean misses were: HISS 0.36 eV (17%), r²SCAN 0.39 eV (18%). At the Si and Ge of a channel, its barriers counted from H₂ in the gas were on average 0.33 eV too low (21%), and its energies to free an H atom 0.48 eV too high (18%). Some of the measured barriers count from H₂ dissolved in the oxide, which could move that first error by 0.1 eV (6%) either way. Those are all in Si, SiGe, SiC or SiO₂, and no other material's, passivant's or step's energy was checked. r²SCAN's anharmonic X–H stretches were on average 2.6% from 12 measured ones, some of them on free surfaces. That failed our check, as it did no better between like cases than predicting no change. Against 10 measured levels of dangling bonds at Si and SiC under SiO₂, HSE06 was 0.58 eV off on average (28% of the gap). That failed our check, as it did no better between like cases than predicting no change. On Si its +1/0 levels were on average 0.31 eV too low (28%), and its 0/−1 levels 0.13 eV too high (12%). On SiC those of a C adatom over a second-layer C, which may not be the measured centre, were 2.01 eV too high (62%). Against 46 measured levels of main-group defects in bulk crystals, placed in the middle of such stacks' channels, HSE06 gave a value for 43, and was 0.13 eV off on average (7% of the gap). That missed our marks, but beat predicting no change between like cases. Against 24 measured levels of transition metals placed likewise, HSE06 was 0.18 eV off on average (13% of the gap). That passed our check. Against 9 measured levels in insulators, which are less surely assigned, HSE06 gave a value for 7, and was 0.54 eV off on average (8% of the insulator's calculated gap), mostly too low. That missed our marks, but beat predicting no change between like cases. Against 36 measured valence offsets at insulators, HSE06 was 0.73 eV off on average (36% of their size), mostly too low. That missed our marks, but beat predicting no change between like cases. HSE06's isotropic hyperfine couplings were a median of 22% from 9 measured ones. That missed our marks, but beat predicting no change between like cases. For SiO₂ on Si(110), the HSE06 barrier for holes from Si into amorphous SiO₂, as a mean over its interfaces, is 0.91 eV (20%) under the median of 4 laboratories' measurements. For SiO₂ on Si(110), the HSE06 barrier for electrons from the valence edge of Si into amorphous SiO₂, as a mean over its interfaces, is 0.33 eV (8%) under the median of 2 laboratories' measurements."}, {"for": ["25%: a dangling bond on Si, backed by two O and one Si, with Si₀.₇₅Ge₀.₂₅"], "about": "Plane-wave PAW DFT, with waves that fade out about a cutoff of 510 eV and end at 561, the one k-point (¼, ¼, ¼) and 0.01 eV of Gaussian smearing. The meta-GGA r²SCAN and the screened hybrid HSE06 each relaxed all the atoms, at a fixed lattice. The learned potential PET-MAD proposed the forms. Each defect is in its lowest held charge, and a group such as OH is whole unless a note says otherwise. A layer's band edges are calculated apart, in the same functional on a k-mesh, and lined up by the potential at its inner atoms. They are the bulk material's, and lack a thin layer's confinement, though a monolayer's are those of the lone sheet. A crystal's have r²SCAN's shift from spin–orbit coupling, which nothing else has, and a glass's lie in the tails of its bands. Against 10 measured activation energies of H₂'s reaction with dangling bonds and of the H's loss, with zero-point terms, HSE06 was 0.35 eV off on average (16% of their size). That missed our marks, but beat predicting no change between like cases. The others' mean misses were: HISS 0.36 eV (17%), r²SCAN 0.39 eV (18%). At the Si and Ge of a channel, its barriers counted from H₂ in the gas were on average 0.33 eV too low (21%), and its energies to free an H atom 0.48 eV too high (18%). Some of the measured barriers count from H₂ dissolved in the oxide, which could move that first error by 0.1 eV (6%) either way. Those are all in Si, SiGe, SiC or SiO₂, and no other material's, passivant's or step's energy was checked. r²SCAN's anharmonic X–H stretches were on average 2.6% from 12 measured ones, some of them on free surfaces. That failed our check, as it did no better between like cases than predicting no change. Against 10 measured levels of dangling bonds at Si and SiC under SiO₂, HSE06 was 0.58 eV off on average (28% of the gap). That failed our check, as it did no better between like cases than predicting no change. On Si its +1/0 levels were on average 0.31 eV too low (28%), and its 0/−1 levels 0.13 eV too high (12%). On SiC those of a C adatom over a second-layer C, which may not be the measured centre, were 2.01 eV too high (62%). Against 46 measured levels of main-group defects in bulk crystals, placed in the middle of such stacks' channels, HSE06 gave a value for 43, and was 0.13 eV off on average (7% of the gap). That missed our marks, but beat predicting no change between like cases. Against 24 measured levels of transition metals placed likewise, HSE06 was 0.18 eV off on average (13% of the gap). That passed our check. Against 9 measured levels in insulators, which are less surely assigned, HSE06 gave a value for 7, and was 0.54 eV off on average (8% of the insulator's calculated gap), mostly too low. That missed our marks, but beat predicting no change between like cases. Against 36 measured valence offsets at insulators, HSE06 was 0.73 eV off on average (36% of their size), mostly too low. That missed our marks, but beat predicting no change between like cases. HSE06's isotropic hyperfine couplings were a median of 22% from 9 measured ones. That missed our marks, but beat predicting no change between like cases."}], "members": [{"member": "0%: a dangling bond on Si, backed by two O and one Si, with Si", "note": "At mid-gap HSE06 has the charge +1 when bare, and 0 with the passivant. The stack was built round an H atom at this site, so a larger passivant may have less room than one that was there as the insulator grew.", "HSE06": -2.02, "HISS": -2.21, "r²SCAN": -2.1}, {"member": "25%: a dangling bond on Si, backed by two O and one Si, with Si₀.₇₅Ge₀.₂₅", "note": "The stack was built round an H atom at this site, so a larger passivant may have less room than one that was there as the insulator grew.", "HSE06": -2.06, "HISS": -2.27, "r²SCAN": -2.08}], "agreement": {"margin": 0.05, "all methods": {"on_each_member's_sign": {"agree": 2, "disagree": 0}, "on_each_pair's_order": {"agree": 0, "disagree": 0, "too_close_to_tell": 1}}, "HISS against HSE06": {"on_each_member's_sign": {"agree": 2, "disagree": 0}, "on_each_pair's_order": {"agree": 0, "disagree": 0, "too_close_to_tell": 1}, "mean_difference": -0.2, "mean_absolute_difference_as_percent_of_the_mean_size": 9.8, "mean_absolute_difference_in_changes_between_members_as_percent_of_their_mean_size": null}, "r²SCAN against HSE06": {"on_each_member's_sign": {"agree": 2, "disagree": 0}, "on_each_pair's_order": {"agree": 0, "disagree": 0, "too_close_to_tell": 1}, "mean_difference": -0.05, "mean_absolute_difference_as_percent_of_the_mean_size": 2.5, "mean_absolute_difference_in_changes_between_members_as_percent_of_their_mean_size": null}}}]}